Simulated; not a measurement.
{"formula": "TeSe2", "space_group": "P2_1", "property": "dielectric response", "method": {"name": "r²SCAN perturbation theory for the field, and r²SCAN+rVV10 finite displacements for the vibrations, at 0 K", "program": "dft", "known_error": "In our tests against measurements, in r²SCAN, electronic permittivities of main-group and closed-shell compounds were typically 4% too high (65 crystals), and static ones under 20 were 4% off (85, mostly measured at room temperature)."}, "notes": ["In our tests on crystals that have gaps under 1.5 eV and no Pb or Bi, the electronic permittivity was up to 40% off.", "The indices and the reflectance, at normal incidence, hold well below the gap and above the vibrations, and the polarisability is by Clausius and Mossotti's relation. A single permittivity is a mean over directions, and the single index and the reflectance follow from the mean electronic permittivity. The principal indices are listed lowest first, and the birefringence is their spread.", "Tensors have x along a and y in the plane of a and b, and a Born tensor is that of the atom at its site's listed position, with a row for each direction of the field. An element's sites are numbered in the structure's order.", "The listed frequencies are harmonic, at Γ and transverse, with each degenerate set given once. Stability away from Γ wasn't calculated.", "The static permittivity is for a cell that keeps its shape, so it leaves out any part from a piezoelectric strain.", "The values leave out spin–orbit coupling.", "The remaining notes are on the crystal's structure and ground state.", "Without spin–orbit coupling, a narrow gap in r²SCAN+rVV10 of a compound of Sb, Te, Hg or Tl can be too wide as well as too narrow."], "caution": "Some of these results are doubtful; see the notes after them.", "values": {"static_permittivity": 16.2, "electronic_permittivity": 11.4, "ionic_permittivity": 4.81, "refractive_index": 3.38, "principal_refractive_indices": [2.79, 3.473, 3.793], "birefringence": 1.003, "reflectance_below_the_gap": 0.295, "electronic_polarisability_Å3_per_formula_unit": 17.3, "static_permittivity_tensor": [[17.9, 0, -0.18], [0, 22.4, 0], [-0.18, 0, 8.32]], "electronic_permittivity_tensor": [[14.4, 0, -0.02], [0, 12.1, 0], [-0.02, 0, 7.79]], "born_charges_e": [{"site": "Te", "mean": 1.72, "tensor": [[1.69, 0.25, 1.74], [0.33, 3.77, 0.06], [0.8, -0.06, -0.31]]}, {"site": "Se1", "mean": -0.41, "tensor": [[0.03, 0.74, -1.71], [0.38, -1.86, 0.52], [-0.96, 0.31, 0.59]]}, {"site": "Se2", "mean": -1.3, "tensor": [[-1.71, 0.05, -0.03], [-0.09, -1.92, -0.18], [0.17, 0.09, -0.28]]}], "infrared_active_frequencies_cm-1": [31, 40, 52, 88, 97, 99, 107, 124, 133, 181, 184, 187, 189, 221, 223], "permittivity_that_each_adds": [0.04, 0.27, 0.08, 0.0, 0.46, 2.59, 0.29, 0.36, 0.13, 0.15, 0.19, 0.11, 0.0, 0.0, 0.13], "other_optical_frequencies_cm-1": [], "highest_polar_longitudinal_frequency_cm-1": 227}, "structure": {"cell": {"a": 5.245, "b": 4.15, "c": 8.799, "beta": 102.66}, "sites": [["Te", "2a", 0.0989, 0, 0.2296], ["Se", "2a", 0.2839, 0.8975, 0.8781], ["Se", "2a", 0.489, 0.391, 0.331]], "relaxed_in": "r²SCAN+rVV10", "starting_structure": "a calculated one from the Alexandria database"}, "ground_state": {"method": "r²SCAN+rVV10", "program": "dft", "energy_above_hull_meV_per_atom": 28, "magnetic_order": "none"}, "notes_on_the_results": {"notes": ["The least direct gap is only 1.23 eV in r²SCAN+rVV10, whose gaps are usually too narrow, so the electronic permittivity and the figures that grow with it may be too large. In our tests r²SCAN's ε∞ was 7% above measurement in GaAs, but 29% in Cu₂O, whose band edge has d states.", "Of the 4.81 that the ions add to the mean permittivity, 2.59 comes from the vibration at 99 cm⁻¹ (kinetic energy 54% Se and 46% Te) and 0.46 from that at 97 cm⁻¹ (63% Se and 37% Te). The lowest vibration that adds 0.1 or more is at 40 cm⁻¹ (53% Se and 47% Te), and adds 0.27. The polar vibrations' mean frequency, weighted by what each adds and taken over inverse squares, is 90 cm⁻¹. That leaves out those under 40 cm⁻¹, which together add only 0.04.", "The lowest optical vibration's kinetic energy is 52% Te and 48% Se, and the highest one's 99% Se.", "The remaining notes are on the crystal's structure and ground state.", "The crystal lies 28 meV per atom above another structure of this formula, one from the Materials Project in space group C2."]}, "run_times": {"this_property": ["r²SCAN+rVV10 finite-difference Γ-point phonons with their ground state (6 atoms, 120 k-points): 67 s on 16 vCPUs (AMD EPYC).", "r²SCAN DFPT permittivity and Born charges with their ground state (6 atoms, 120 k-points, further k-points of its own for the field's response): 50 s on 16 vCPUs (AMD EPYC).", "Together these used 31 vCPU-minutes."]}}